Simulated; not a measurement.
{"material": "amorphous Si₂₃Ge₁₄Se₆₃", "nominal_atomic_percent": {"Ge": 14.0, "Se": 63.0, "Si": 23.0}, "how_its_cells_were_made": "A learned potential (a NEP) cooled 6 melts of about 100 atoms (starting temperature 1200 K) at 0.7 K/ps, under 0.3 GPa, and another, PET-MAD, annealed them. VASP, in r²SCAN+rVV10 without spin, then relaxed each glass's atoms and volume at 0 K. The melts were cooled under a load, which was chosen to bring six trial glasses near their measured densities. So fast a quench leaves more disorder than a real glass has, and the composition may really crystallise or unmix.", "cell": "Number 1 of 6. One cell's values scatter about the glass's.", "atoms_in_the_cell": {"Ge": 14, "Se": 63, "Si": 23}, "structure": {"method": "A learned potential's quench, last relaxed in r²SCAN+rVV10 by our DFT code.", "cubic_cell_side_angstrom": 14.725, "positions_angstrom": {"Ge": [[1.84, 5.63, 11.59], [0.53, 14.53, 14.35], [11.81, 6.54, 1.5], [9.98, 8.27, 11.06], [9.49, 7.38, 0.77], [9.6, 14.64, 13.31], [3.03, 12.95, 12.73], [9.03, 4.37, 11.35], [14.15, 14.37, 9.12], [1.33, 13.11, 7.82], [13.09, 2.91, 7.82], [11.28, 1.22, 10.24], [3.43, 4.11, 13.68], [12.52, 13.02, 12.19]], "Se": [[8.72, 13.97, 11.2], [11.94, 4.49, 2.8], [2.86, 3.49, 11.46], [6.0, 11.16, 1.43], [5.63, 13.64, 13.49], [11.0, 4.66, 9.82], [8.5, 1.8, 14.24], [7.78, 3.08, 9.66], [11.92, 13.5, 9.67], [2.46, 7.36, 10.1], [5.44, 11.76, 6.5], [6.15, 7.77, 14.45], [0.02, 6.49, 7.35], [7.4, 6.61, 7.09], [10.1, 8.49, 8.7], [9.8, 0.96, 3.1], [1.49, 3.59, 7.93], [0.22, 13.64, 12.13], [2.55, 2.69, 0.68], [11.73, 9.88, 0.53], [13.43, 13.87, 1.07], [11.38, 7.06, 12.51], [0.07, 8.9, 4.62], [3.41, 8.44, 2.19], [10.66, 10.46, 11.77], [0.8, 10.63, 1.34], [14.11, 7.18, 1.48], [11.84, 0.58, 13.0], [0.44, 2.23, 14.52], [6.16, 9.26, 9.29], [0.9, 12.7, 4.23], [8.65, 11.92, 7.95], [7.92, 6.97, 11.06], [6.49, 0.19, 2.33], [3.57, 10.52, 13.21], [14.1, 0.75, 6.73], [14.3, 9.28, 12.97], [10.74, 1.75, 7.55], [2.75, 0.24, 8.65], [4.98, 4.98, 2.27], [5.52, 12.77, 9.95], [4.59, 4.76, 6.44], [10.37, 7.72, 3.28], [2.35, 6.22, 13.81], [13.41, 11.36, 7.12], [1.97, 11.2, 9.2], [8.57, 4.46, 4.58], [12.46, 11.44, 3.52], [11.25, 5.98, 6.29], [13.75, 1.9, 10.11], [7.3, 0.34, 6.07], [9.27, 13.14, 0.37], [1.73, 5.43, 4.47], [6.68, 8.17, 3.47], [7.33, 10.69, 12.69], [3.26, 8.39, 6.58], [14.28, 5.47, 10.94], [8.49, 12.32, 4.23], [13.7, 9.0, 9.76], [2.57, 13.71, 0.35], [2.55, 1.76, 5.09], [8.54, 5.11, 0.94], [5.81, 4.18, 13.61]], "Si": [[7.94, 7.84, 8.89], [4.72, 6.98, 3.37], [12.04, 9.2, 13.09], [1.58, 1.45, 7.16], [6.51, 11.33, 8.46], [8.03, 14.56, 3.99], [10.52, 5.59, 4.16], [14.17, 11.08, 4.98], [5.51, 11.33, 13.93], [6.9, 12.72, 11.78], [5.56, 8.94, 1.62], [9.16, 5.13, 6.69], [2.57, 3.87, 5.92], [14.29, 12.25, 2.39], [8.52, 0.39, 1.29], [13.94, 9.24, 0.52], [0.96, 8.44, 6.65], [0.26, 7.11, 9.54], [9.59, 3.57, 8.39], [7.47, 12.78, 6.19], [3.59, 6.5, 5.33], [6.37, 5.62, 0.57], [0.26, 10.07, 8.21]]}}, "density": {"method": "The volume that VASP's r²SCAN+rVV10 gave after the learned potential's quench.", "known_error": "It was about 4% under the measured density in 32 chalcogenide glasses and films.", "g_per_cm3": 3.45}, "thermal_conductivity": {"method": "Calculated by the harmonic theory of Allen and Feldman, in r²SCAN+rVV10 without spin, by our plane-wave PAW DFT code. That relaxed the cell's atoms again at its volume, to 0.003 eV/Å, and found its force constants by perturbation theory, at 300 eV and Γ. They were interpolated to 4×4×4 wavevectors, with the long-ranged forces of the Born charges. A mode's diffusivity sums its couplings to the others by the heat flux, and we gave that sum's delta function a Gaussian's standard deviation of 0.47 meV, which is four spacings of the lower half of the modes. The modes have Bose–Einstein statistics, and the structure is frozen at every temperature. Anharmonicity, the long free paths of sound waves, any electrons' heat and a film's interfaces are left out.", "known_error": "It usually reads low, and it failed its check on changes. For about 35 chalcogenide glasses and films at room temperature, it gave a median of about 0.75 of the measured value, and 0.6 to 1.15 for eight in ten. Most bulk selenides read about 0.7, as did Ge₂Sb₂Te₅, the best-measured film, while one laboratory's films and two Te-rich glasses mostly read high. It followed the changes among bulk Ge–Ga–Se glasses, but among like tellurides it did worse than assuming none. Other temperatures are unchecked, and many such glasses soften or crystallise below 600 K.", "at_300_k_w_per_m_k": 0.143, "along_x_y_and_z_at_300_k_w_per_m_k": [0.0992, 0.141, 0.187], "by_temperature_w_per_m_k": {"100 K": 0.122, "150 K": 0.132, "200 K": 0.138, "250 K": 0.141, "300 K": 0.143, "400 K": 0.145, "500 K": 0.146, "600 K": 0.146}}, "dielectric_response": {"method": "Perturbation theory in r²SCAN+rVV10 by our DFT code, on one shifted k-point, with the ions' part from the harmonic modes at Γ. One soft mode can dominate that part in a cell.", "known_error": "These weren't checked against measurements, and defect levels in a quenched cell's gap can inflate them. In 99 chalcogenide cells the electronic constant was a median 6% above that of a method in VASP, and the static one 9%.", "electronic_dielectric_constant": 5.0, "static_dielectric_constant": 7.09, "mean_born_charges_e": {"Ge": 1.99, "Se": -1.2, "Si": 2.08}}, "run_times": ["r²SCAN+rVV10 relaxation, perturbation theory with a field and Allen–Feldman sums in our DFT code (100 atoms): 1,059 s on 16 vCPUs (AMD EPYC)."]}